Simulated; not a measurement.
{"formula": "CoInTeO6", "space_group": "P312", "property": "large polarons", "method": {"name": "r²SCAN+U (U = 2.3 eV on Co), by Fröhlich's model and Feynman's solution of it, from the band masses, the Born charges and the vibrations at Γ", "program": "dft", "known_error": "In our tests on six simple semiconductors and halides, the electrons' coupling lay within 20% of the value that follows from measurements in five (listed by Devreese, arXiv:cond-mat/0004497) and was half of it in CuCl (whose measured phonon we took from memory), and holes, edges of d or f bands and compounds of Pb, Bi or Po weren't tested."}, "notes": ["Spin–orbit coupling is left out. Where an edge is made of the levels of In or Te, other than s levels, it can change that carrier's mass severalfold, and the other values change with the mass.", "Masses are in electron masses, at the polar phonons' energy from each band edge, and α is the Fröhlich coupling. The model leaves out short-range forces, which can trap a carrier whatever its α.", "Here k is in the reciprocal vectors of the cell that is given.", "The remaining notes are on the crystal's structure and ground state.", "In a compound of low-spin Fe, Co or Ni without moments, the gap in r²SCAN+U can be too wide as well as too narrow."], "values": {"electron_frohlich_coupling": 1.09, "electron_polaron_binding_meV": 65, "electron_polaron_mass_m_e": 0.41, "hole_frohlich_coupling": 3.21, "hole_polaron_binding_meV": 200, "hole_polaron_mass_m_e": 6.5, "mean_longitudinal_polar_phonon_meV": 59}, "structure": {"cell": {"a": 4.982, "c": 4.623}, "sites": [["Co", "1a", 0, 0, 0], ["In", "1d", "1/3", "2/3", 0.5], ["Te", "1e", "2/3", "1/3", 0], ["O", "6l", 0.3301, 0.0239, 0.7729]], "relaxed_in": "r²SCAN+U (U = 2.3 eV on Co)", "starting_structure": "a guess, made by putting other elements into another crystal's structure, and relaxing or resizing it with learned potentials"}, "ground_state": {"method": "r²SCAN+U", "program": "dft", "energy_above_hull_meV_per_atom": 0, "magnetic_order": "none"}, "notes_on_the_results": {"notes": ["ε∞ is 4.72 and ε₀ is 10.7, and 1/ε∞ − 1/ε₀, as a mean over directions, is 0.119. The longitudinal polar modes that screen most lie between 25 and 92 meV. One mean stands for them only roughly.", "Electrons, at Γ: the conductivity mass is 0.33, and α uses ⟨√m⟩² = 0.33. Summed over the polar modes, α is 1.09, and with a mean phonon of 59 meV the length √(ħ/2mω) is 14.0 Å. The polaron is bound by 64.6 meV, and its mass is 0.41.", "Holes, at a point near k = (0.67, −0.33, 0.33): the conductivity mass is 2.9, and α uses ⟨√m⟩² = 3.0. Summed over the polar modes, α is 3.21, and with a mean phonon of 59 meV the length √(ħ/2mω) is 4.6 Å. The polaron is bound by 200 meV, and its mass is 6.5. With the band's anisotropy, the coupling is taken to add to the polaron's mass as α = 3.63 would in a round band. So heavy a carrier, with so short a length, may really be a small polaron, which this model doesn't describe. Another valley at M, 0.09 eV further from the gap, is left out."]}, "run_times": {"this_property": ["r²SCAN+U DFPT Γ-point phonons, permittivity and Born charges with their ground state (9 atoms, 150 k-points, further k-points of its own for the field's response): 30 s on 16 vCPUs (AMD EPYC).", "r²SCAN+U single point with band energies, 6 runs (9 atoms, 8×8×8 k-mesh): from 8 s (bands at 1 k-point) to 16 s (bands at 56 k-points) on 4 vCPUs (AMD EPYC), summing to 77 s.", "Together these used 13 vCPU-minutes."]}}